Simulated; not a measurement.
{"formula": "Cs2ReBr5F", "space_group": "I4mm", "property": "a calculation that gave no result", "of": {"calculation": "magnetocrystalline anisotropy", "settings": {"functional": "r2SCAN", "self-consistent": false}}, "method": {"name": "magnetocrystalline anisotropy, for the crystal as relaxed in r²SCAN+rVV10", "program": "dft"}, "notes": ["The remaining notes are on the crystal's structure and ground state.", "Without a U, the gap in r²SCAN+rVV10 of a compound with moments on an open d shell can be several times too narrow.", "The magnetic orders were compared without spin–orbit coupling, which is strong on Re, and can change which is lowest.", "r²SCAN+rVV10 can choose the wrong magnetic order, or give one to a crystal that really has none."], "structure": {"cell": {"a": 7.436, "c": 10.583}, "sites": [["Cs", "4b", 0, 0.5, 0], ["Re", "2a", 0, 0, 0.2474], ["Br", "2a", 0, 0, 0.0095], ["Br", "8c", 0.2399, 0.2399, 0.2512], ["F", "2a", 0, 0, 0.4314]], "relaxed_in": "r²SCAN+rVV10", "starting_structure": "a calculated one from the Alexandria database"}, "ground_state": {"method": "r²SCAN+rVV10", "program": "dft", "energy_above_hull_meV_per_atom": 32, "magnetic_order": "antiferromagnetic"}, "notes_on_the_results": {"notes": ["The anisotropy is not settled, since the spins' response to spin–orbit coupling could not be solved in second variation. Self-consistent runs, which don't need that response, weren't made."]}, "run_times": {"this_calculation": ["r²SCAN single point with force-theorem magnetic anisotropy, stopped by an error (18 atoms, 3×3×3 k-mesh, spin-polarised): 1.9 min on 16 vCPUs (Intel Xeon).", "r²SCAN single point (18 atoms, 3×3×3 k-mesh, spin-polarised): 70 s on 4 vCPUs (Intel Xeon).", "pymatgen, Ewald sums of magnetic dipoles: 1 s on 4 vCPUs (AMD EPYC).", "Together these used 35 vCPU-minutes."]}}